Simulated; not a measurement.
{"property": "core-level binding energies and their shifts (XPS)", "surface": "amorphous Al₂O₃ with 7.2 F per nm²", "species": "TiCl4 (titanium tetrachloride), adsorbed whole. Its Ti is bonded to 1 O of the surface; 2 of its Cl are each bonded to 1 Al of the surface. Within the slab 3 Al–O and 1 Al–F bonds opened and 2 Al–O and 1 Al–F bonds formed.", "structure_from": "r²SCAN+rVV10 in our DFT code relaxed it, after a search with a learned potential. It's the lowest structure found in which the adsorbate stays whole, and its reactions, which may lead lower, weren't searched for. In that functional it lies at -1.62 eV from the clean slab and the free adsorbate.", "series": ["Core levels after adsorption of the compounds MCl4 on amorphous Al₂O₃ with 7.2 F per nm², changing the central atom M", "Core levels after adsorption of TiCl4 on amorphous Al₂O₃, changing how the surface is ended"], "slab": "The slab was cut from a glass that the learned potential PET-MAD-S 1.6 quenched from the melt, and that r²SCAN+rVV10 relaxed to zero stress. Its lower part is held, and carries three split water molecules. That potential placed the water, and annealed the slab, and r²SCAN+rVV10 then chose among several forms. The top's F atoms took the places of the hydroxyls from four split water molecules. Here its cell has 36 Al, 53 O, 8 F, 6 H, Ti and 4 Cl in all, on 1.11 nm², which makes 0.90 of the added species per nm². This is one patch of 1.1 nm² of one glass, whose sites differ from each other and from other patches'. The clean face is metastable, as a rearranged form of a slab of 103 atoms lies about 1.2 eV lower in r²SCAN+rVV10.", "definition": "A binding energy is the energy that takes one electron out of that atom's core shell, with the other electrons relaxed and the nuclei held, as in the main line of an X-ray photoelectron spectrum (XPS). It counts from the clean face's vacuum level, with the substrate's own lines held where they are on the clean face, as spectra are aligned in practice. A measured spectrum counts from the sample's Fermi level, and so lies several eV lower, so it's the distances between the lines here, the substrate's included, that compare with one. A shift is this line less the other, so that a positive one is a higher binding energy. Its initial-state part is the change in the depth of the shell's Kohn–Sham level without a hole, and its final-state part is the rest, which is negative where the hole is better screened. Satellites, multiplets and vibrations are left out.", "method": "Plane-wave PAW DFT in VASP 6.6.1, in r²SCAN, HSE06 and PBEsol, all on that one structure, with a cutoff of 450 eV, real-space projectors, Gaussian smearing of 0.05 eV, the Γ point, and the Coulomb kernel cut off across the vacuum. The PAW files are Al_GW, O, F, H, Ti_sv and Cl_GW. Each energy is the difference of two self-consistent total energies, with and without the hole (ΔSCF). The hole is spherical and has no spin, and the rest of the core is frozen. The runs have no spin. The electron leaves the slab. Our own classical correction turns the thin slab, with a hole in every cell, into a thick solid with one hole. It treats the hole as a charge in a layered dielectric (after Komsa and Pasquarello, Phys. Rev. Lett. 110, 095505, 2013), whose permittivity is the slab's own answer to a field in r²SCAN. With a hole the bands' fillings are held, with few or no empty bands, so VASP's warnings of too few bands and of their order are expected. The energy is minimised until a step gains under 3 meV, or for at most 16 steps (twice, if those still gain over 30), in PBEsol from the ground state's orbitals, and then in each other functional from the last one's. That aims at the state which grows out of the ground state, though where the hole pulls an empty level down, electrons can drift into it. Charges are Bader's, from critic2, and count the hole's own. They're only a rough guide to a shift, since a hole makes its atom's basin swell, and the border between two atoms of one element moves easily. So a species' gain of Bader electrons overstates what the hole draws from the slab, most of all where its atom is bonded to the surface. A bond here is a distance within about 0.4 Å of the sum of two covalent radii.", "scale": "The calculation gives only differences, so each functional is made to match one measured line of each element, which no shift depends on: Ti 2p3/2 at 453.8 eV from the Fermi level in titanium (as given by the X-Ray Data Booklet), with HSE06 made to match r²SCAN on TiCl4 gas instead; Cl 2p3/2 at 207.39 eV in HCl gas (as given by Beach, 1985); Al 2p3/2 at 72.7 eV from the Fermi level in aluminium (as given by Preobrajenski et al., 2021), with HSE06 made to match r²SCAN on AlCl3 gas instead; O 1s at 539.9 eV in H2O gas (as given by Ozaki et al., 2016); F 1s at 694.31 eV in HF gas (as given by Beach, 1985). ", "known_errors": "Our lab check was on OH, water and small molecules on oxides, half of them on TiO₂. r²SCAN missed 14 measured shifts between two lines of one element in one sample by 0.30 eV on average, or 11% of their mean size (HSE06 by 0.31 eV and PBEsol by 0.29 eV), and by 1.1 at most, and had the right sign in 14 of the 14 of 0.2 eV or more. It missed 4 distances between lines of unlike elements by 0.34 eV on average, or 0.16% (HSE06 by 0.26 eV and PBEsol by 0.53 eV), and by 0.5 at most. That met our own marks. It had no case like this one, with such a species on this sort of substrate, so these values' errors may be larger. A transition metal's own line in a compound is less sure: r²SCAN missed 6 measured shifts of Ti, Cr, Fe and Co between gases by 0.45 eV on average, or 18% (HSE06 by 0.30 eV). The scale of Ti and Al is set in a metallic crystal, and carries over to other materials less well. On such scales r²SCAN's binding energies of gases were off from measurements by -0.1 to +0.1 eV for Sn, -1.2 to -0.3 eV for Ti, -1.1 to -0.3 eV for Cr, +0.3 to +0.4 eV for Fe and +0.2 to +0.9 eV for Co (at most 0.3%), and no other element was tested. A distance between such a line and another element's has that error too, and shifts between like compounds should be surer. On the molecules by which we chose the PAW files, r²SCAN's shifts differed on average from those of all-electron PySCF, whose whole core relaxes, by 0.09 eV for Ti (3%; 3 molecules; 0.10 eV in the final-state part alone), 0.09 eV for Cl (3%; 7 molecules; 0.03 eV in the final-state part alone), 0.15 eV for Al (6%; 6 molecules; 0.09 eV in the final-state part alone), 0.03 eV for O (2%; 8 molecules; 0.05 eV in the final-state part alone) and 0.03 eV for F (3%; 8 molecules; 0.01 eV in the final-state part alone). In tests on a few insulators and semiconductors, a line moved by 0.03 eV on average and 0.16 at most with the holes twice as far apart, at the same coverage (21 holes, in PBEsol); by 0.03 eV on average and 0.10 at most with a thicker slab (9 holes, in PBEsol); by 0.01 eV on average and 0.08 at most with a finer k-mesh (15 holes, in PBEsol); by 0.03 eV on average and 0.13 at most with a cutoff of 600 eV and exact projectors (9 holes, in r²SCAN). Between our thin slabs of one compound, the distance of the substrate's own lines from each other varies by up to about 0.4 eV (0.7 in SrTiO₃). No shift of a surface species from a free molecule was checked against measurements, and such a one also has the error of the face's vacuum level. The lines are for this coverage, and include the field of the species in the other cells. In three PBEsol tests outside metals, a quarter of the coverage moved a line by 0.14 to 0.37 eV, or 14 to 27% of the species' change to the vacuum level. A line also depends on its structure: bonds 0.02 Å shorter moved one molecule's Hf 4f by 0.22 eV.", "doubts_on_the_structure": ["It counts as whole, but has 1 Ti–Cl bond stretched by over 18%, and so has gone part of the way to a reaction."], "not_calculated": "The lines of 6 further sorts of atom in or beside the species.", "substrate": {"about": "Its own lines are of a hole on one atom near the clean slab's middle, which is only 5 Å under its outermost atoms, moved by their initial-state shifts to the mean of that element's atoms there.", "binding_energy_eV": {"Al 2p3/2": {"r²SCAN": 81.18, "HSE06": 81.2, "PBEsol": 80.92}, "O 1s": {"r²SCAN": 537.72, "HSE06": 537.72, "PBEsol": 537.74}}, "standard_deviation_of_those_atoms'_levels_in_r²SCAN_eV": {"Al": 0.41, "O": 0.36}, "electronic_permittivity_in_the_slab's_middle_in_r²SCAN": 2.7, "change_of_the_vacuum_level_from_the_clean_face's_in_r²SCAN_eV": 0.15}, "lines": [{"line": "Ti 2p3/2", "atom": "Ti1", "which_is": "Ti in TiCl4, bonded to 4 Cl, and to O of the surface", "atoms_like_it_with_itself": 1, "bond_lengths_ang": {"Cl": [2.17, 2.25, 2.37, 2.66], "surface O": [1.73]}, "height_over_the_clean_face's_outermost_heavy_atom_ang": 0.4, "doubt": "Its energy was slow to settle, probably as electrons drifted into a level that the hole pulls down. So every functional's value may include some or all of that transfer, and a measured line may be split, or lie higher. ", "binding_energy_eV": {"r²SCAN": 464.27, "HSE06": 464.34, "PBEsol": 463.81}, "shifts": [{"from": "free TiCl4's Ti bonded to 4 Cl", "eV": {"r²SCAN": -0.69, "HSE06": -0.61, "PBEsol": -0.74}, "initial-state_part_in_r²SCAN_eV": 0.21, "final-state_part_in_r²SCAN_eV": -0.9}], "in_r²SCAN": {"bader_charge_without_and_with_the_hole_e": [2.08, 1.84], "species'_gain_of_bader_electrons_with_the_hole": 0.42, "correction_for_the_hole's_images_already_included_eV": 3.01}}, {"line": "Cl 2p3/2", "atom": "Cl2", "which_is": "Cl in TiCl4, bonded to Ti, and to Al of the surface", "atoms_like_it_with_itself": 1, "bond_lengths_ang": {"Ti": [2.37], "surface Al": [2.51]}, "height_over_the_clean_face's_outermost_heavy_atom_ang": -0.9, "binding_energy_eV": {"r²SCAN": 205.11, "HSE06": 205.15, "PBEsol": 205.08}, "shifts": [{"from": "free TiCl4's Cl bonded to Ti", "eV": {"r²SCAN": -0.92, "HSE06": -0.92, "PBEsol": -0.96}, "initial-state_part_in_r²SCAN_eV": -0.11, "final-state_part_in_r²SCAN_eV": -0.81}], "in_r²SCAN": {"bader_charge_without_and_with_the_hole_e": [-0.67, 0.02], "species'_gain_of_bader_electrons_with_the_hole": 0.16, "correction_for_the_hole's_images_already_included_eV": 2.88}}, {"line": "Cl 2p3/2", "atom": "Cl3", "which_is": "Cl in TiCl4, bonded to Ti, and to Al of the surface", "atoms_like_it_with_itself": 1, "bond_lengths_ang": {"Ti": [2.66], "surface Al": [2.3]}, "height_over_the_clean_face's_outermost_heavy_atom_ang": -1.1, "binding_energy_eV": {"r²SCAN": 206.06, "HSE06": 206.09, "PBEsol": 205.99}, "shifts": [{"from": "free TiCl4's Cl bonded to Ti", "eV": {"r²SCAN": 0.03, "HSE06": 0.03, "PBEsol": -0.04}, "initial-state_part_in_r²SCAN_eV": 0.8, "final-state_part_in_r²SCAN_eV": -0.77}], "in_r²SCAN": {"bader_charge_without_and_with_the_hole_e": [-0.79, -0.05], "species'_gain_of_bader_electrons_with_the_hole": 0.19, "correction_for_the_hole's_images_already_included_eV": 2.82}}, {"line": "Cl 2p3/2", "atom": "Cl4", "which_is": "Cl in TiCl4, bonded to Ti", "atoms_like_it_with_itself": 1, "bond_lengths_ang": {"Ti": [2.25]}, "height_over_the_clean_face's_outermost_heavy_atom_ang": 0.7, "binding_energy_eV": {"r²SCAN": 204.76, "HSE06": 204.8, "PBEsol": 204.74}, "shifts": [{"from": "free TiCl4's Cl bonded to Ti", "eV": {"r²SCAN": -1.26, "HSE06": -1.27, "PBEsol": -1.29}, "initial-state_part_in_r²SCAN_eV": -0.4, "final-state_part_in_r²SCAN_eV": -0.86}], "in_r²SCAN": {"bader_charge_without_and_with_the_hole_e": [-0.56, 0.09], "species'_gain_of_bader_electrons_with_the_hole": 0.16, "correction_for_the_hole's_images_already_included_eV": 3.03}}, {"line": "Cl 2p3/2", "atom": "Cl5", "which_is": "Cl in TiCl4, bonded to Ti", "atoms_like_it_with_itself": 1, "bond_lengths_ang": {"Ti": [2.17]}, "height_over_the_clean_face's_outermost_heavy_atom_ang": 2.3, "binding_energy_eV": {"r²SCAN": 205.19, "HSE06": 205.24, "PBEsol": 205.16}, "shifts": [{"from": "free TiCl4's Cl bonded to Ti", "eV": {"r²SCAN": -0.83, "HSE06": -0.83, "PBEsol": -0.87}, "initial-state_part_in_r²SCAN_eV": 0.0, "final-state_part_in_r²SCAN_eV": -0.83}], "in_r²SCAN": {"bader_charge_without_and_with_the_hole_e": [-0.48, 0.14], "species'_gain_of_bader_electrons_with_the_hole": 0.2, "correction_for_the_hole's_images_already_included_eV": 3.16}}, {"line": "Al 2p3/2", "atom": "Al6", "which_is": "surface Al bonded to 2 F and 3 O, and to Cl of the species", "atoms_like_it_with_itself": 1, "bond_lengths_ang": {"F": [1.77, 1.96], "O": [1.78, 1.88, 1.9], "species Cl": [2.51]}, "height_over_the_clean_face's_outermost_heavy_atom_ang": -3.3, "binding_energy_eV": {"r²SCAN": 81.67, "HSE06": 81.67, "PBEsol": 81.31}, "shifts": [{"from": "the substrate's own line", "eV": {"r²SCAN": 0.49, "HSE06": 0.47, "PBEsol": 0.39}, "initial-state_part_in_r²SCAN_eV": 0.52, "final-state_part_in_r²SCAN_eV": -0.03}], "in_r²SCAN": {"bader_charge_without_and_with_the_hole_e": [2.52, 2.96], "correction_for_the_hole's_images_already_included_eV": 2.69}}, {"line": "O 1s", "atom": "O7", "which_is": "surface O bonded to Al, and to Ti of the species", "atoms_like_it_with_itself": 1, "bond_lengths_ang": {"Al": [1.72], "species Ti": [1.73]}, "height_over_the_clean_face's_outermost_heavy_atom_ang": 0.4, "binding_energy_eV": {"r²SCAN": 537.27, "HSE06": 537.28, "PBEsol": 537.28}, "shifts": [{"from": "the substrate's own line", "eV": {"r²SCAN": -0.45, "HSE06": -0.44, "PBEsol": -0.46}, "initial-state_part_in_r²SCAN_eV": 0.11, "final-state_part_in_r²SCAN_eV": -0.56}], "in_r²SCAN": {"bader_charge_without_and_with_the_hole_e": [-1.23, -0.76], "correction_for_the_hole's_images_already_included_eV": 3.01}}, {"line": "F 1s", "atom": "F8", "which_is": "surface F bonded to Al", "atoms_like_it_with_itself": 1, "bond_lengths_ang": {"Al": [1.63]}, "height_over_the_clean_face's_outermost_heavy_atom_ang": -0.1, "binding_energy_eV": {"r²SCAN": 691.56, "HSE06": 691.51, "PBEsol": 691.5}, "in_r²SCAN": {"bader_charge_without_and_with_the_hole_e": [-0.84, 0.03], "correction_for_the_hole's_images_already_included_eV": 2.92}}, {"line": "Al 2p3/2", "atom": "Al9", "which_is": "surface Al bonded to 3 O and F, and to Cl of the species", "atoms_like_it_with_itself": 1, "bond_lengths_ang": {"O": [1.76, 1.79, 1.84], "F": [1.9], "species Cl": [2.3]}, "height_over_the_clean_face's_outermost_heavy_atom_ang": -3.0, "binding_energy_eV": {"r²SCAN": 81.16, "HSE06": 81.17, "PBEsol": 80.85}, "shifts": [{"from": "the substrate's own line", "eV": {"r²SCAN": -0.02, "HSE06": -0.03, "PBEsol": -0.07}, "initial-state_part_in_r²SCAN_eV": 0.04, "final-state_part_in_r²SCAN_eV": -0.06}], "in_r²SCAN": {"bader_charge_without_and_with_the_hole_e": [2.49, 2.9], "correction_for_the_hole's_images_already_included_eV": 2.71}}], "agreement_of_the_functionals": {"shifts_whose_sign_they_agree_on": 6, "shifts_whose_sign_they_disagree_on": 0, "other_shifts_within_0.1_eV_of_zero_in_one_or_more": 2, "their_mean_span": "0.06 eV, or 11% of the shifts' mean size"}, "clean_face's_top_atoms'_binding_energies_in_r²SCAN_eV": ["F bonded to 2 Al, 0.0 Å deep: 692.31", "F bonded to 2 Al, 1.3 Å deep: 693.33", "Al bonded to 2 F and 2 O, 1.0 Å deep: 81.18", "Al bonded to 2 F and 2 O, 2.4 Å deep: 81.94", "O bonded to 3 Al, 2.1 Å deep: 537.58", "O bonded to 3 Al, 2.3 Å deep: 538.76", "F bonded to Al, 0.5 Å deep: 690.53", "F bonded to Al, 1.5 Å deep: 691.86", "Al bonded to 2 F and 3 O, 1.5 Å deep: 81.08", "Al bonded to F and 4 O, 2.0 Å deep: 82.10", "Al bonded to 4 O and 2 F, 2.7 Å deep: 81.97", "Al bonded to 4 O, 2.9 Å deep: 80.53", "Al bonded to 4 O, 2.7 Å deep: 81.53"], "structure": {"about": "In Å, with z along the outward normal. The atoms with lines are numbered, and the rest of the species and the slab's nearest atoms follow.", "cell_ang": [[10.363, 0.0, 0.0], [-0.074, 10.699, 0.0], [0.0, 0.0, 24.0]], "atoms": ["Ti1 0.00 0.00 0.00", "Cl2 0.36 -1.89 -1.39", "Cl3 2.01 0.81 -1.55", "Cl4 -0.08 2.23 0.28", "Cl5 0.76 -0.77 1.88", "Al6 -0.41 -1.50 -3.75", "O7 -1.71 -0.24 -0.07", "F8 7.32 -3.11 -0.49", "Al9 2.68 -0.27 -3.47", "Al 6.89 -2.31 -1.85", "Al -3.08 0.59 -0.72", "O 2.55 1.32 -4.24", "F -0.73 0.18 -3.31", "O 0.02 -3.20 -4.03", "O 1.37 -1.20 -4.26", "O 4.49 -0.34 -3.77", "O -1.50 -1.37 -5.30", "F 3.20 -1.87 -2.59", "F -2.09 -2.03 -2.89", "Al 1.35 2.45 -3.56", "Al 4.59 -2.10 -3.71", "Al 1.68 -2.92 -4.89", "O 5.67 -3.23 -2.80", "O 6.34 -0.62 -1.70", "F -4.02 1.52 0.27", "Al -1.26 -4.17 -4.65", "O -2.76 1.61 -2.14", "O 3.54 -2.81 -5.01", "Al -0.78 -2.07 -6.82", "O 2.46 3.72 -2.80", "Al 5.86 0.51 -3.05", "Al -1.79 1.56 -3.78", "Al -3.20 -0.82 -5.50"]}, "run_times": ["the ground state of a slab in VASP, in PBEsol and then r²SCAN and then HSE06, with its answer to a field (108 atoms): 939 s on 16 vCPUs (Intel Xeon).", "a core hole of a slab in VASP, in PBEsol and then r²SCAN and then HSE06, 9 runs (108 atoms): 390 to 787 s each on 16 vCPUs (AMD EPYC, Intel Xeon)."]}